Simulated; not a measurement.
{"molecule": "TaI3", "what": "The cross section and rate for the ionisation of tantalum triiodide by electrons, with its polarisability, in the gas", "formula": "I3Ta", "about": "Each species is calculated as one molecule in vacuum, in its lowest form found. Molecules are chosen to fill series, and some have never been made.", "series": ["The ions of MI3, in the gas", "The ions of TaX3, in the gas", "The ions of TaCl₃₋ₙIₙ, in the gas", "The ions of TaIₙ, in the gas"], "method": {"structure": "The lowest form found of the neutral, a triplet, from starts that the learned potential OrbMol-v2 proposed. It was relaxed in ωB97X-D3(BJ), in PySCF.", "cross_section": "The binary-encounter-Bethe (BEB) model of Kim and Rudd (Phys. Rev. A 50, 3954), a formula with no fitted constant, on the binding and kinetic energies of Hartree–Fock orbitals from PySCF 2.15.1. Those are in def2-TZVP. The level with the largest share (81%) of the orbital that ωB97X-D3(BJ)'s ion lacks is moved to ωB97M-V's vertical ionisation energy, as is any that lies above that, and the others keep Hartree–Fock's energies, which are often too deep. The rates depend strongly on those levels, so they're rougher than the peak. It's the total over all the ions that a collision gives, but leaves out excitation followed by autoionisation. Orbitals of like energies are listed together. Atoms beyond Ne have that basis uncontracted, and SBKJC core potentials, after Huo and Kim (Chem. Phys. Lett. 319, 576). Ionisation from those cores is left out.", "on_G₀W₀'s_levels": "The same sum, on ωB97X-D3(BJ)'s orbitals in that basis, with their binding energies from PySCF's G₀W₀ (density-fitted, by analytic continuation), and with no level moved. Each estimates a band of the photoelectron spectrum, without spin–orbit coupling, though beyond about 20 eV a real band often breaks up into satellites. Levels that DFT puts deeper than 40 eV only keep DFT's energies, and are marked so. A level's make-up is Löwdin's, in the free atoms' orbitals. Each spin has levels of its own, which only roughly stand for the ion's multiplets.", "dipole_and_polarisability": "ωB97M-V without its VV10 term, in PySCF, with all electrons in x2c-TZVPPall and diffuse functions. The polarisability is the electronic part alone, from the dipole in small static fields."}, "checks_against_measurements": ["On 1 measured peak cross section of a transition metal's compound, BEB on Hartree–Fock's levels is off by 0.30 Å² (2.0%), but that is too few to judge. BEB on G₀W₀'s levels is off by 9.7%.", "The rates, and the cross sections away from the peak, aren't checked.", "On 23 measured first photoelectron bands of transition metals' compounds (mostly closed shells), G₀W₀ is off by a mean of 0.25 eV (2.6%) and at most 0.7 eV, which passes the limit of 5% that was set beforehand. Their deeper levels aren't checked.", "On 16 measured polarisabilities (of hydrides, halides, three metallocenes and OsO4), ωB97M-V is off by a mean of 0.31 Å³ (3.6%), which passes the limit of 6% that was set beforehand, as do its trends. It had no case like this one, so this counts as unchecked."], "doubts": ["Some of these results are doubtful; see the notes after them."], "vertical_ionisation_energy_eV": {"ωB97M-V": 7.26, "PBE0-D3(BJ)": 7.08, "r²SCAN-D4": 6.96, "B2GP-PLYP-D3(BJ)": 6.83, "CCSD(T)": 6.93}, "Hartree–Fock_orbitals_[binding_eV,kinetic_eV,electrons]": [[8.7, 28.8, 1, "moved to the ionisation energy"], [10.1, 13.6, 2], [10.2, 31.6, 1], [10.7, 12.8, 2], [11.1, 12.7, 3], [11.2, 13.4, 4], [12.0, 17.6, 3], [12.2, 18.4, 1], [12.2, 25.5, 1], [13.3, 15.8, 2], [24.3, 11.2, 4], [25.0, 10.7, 2], [48.4, 47.8, 1], [49.9, 46.6, 2], [52.1, 46.0, 3], [88.7, 36.1, 1], [90.5, 35.6, 1]], "BEB_cross_section_Å²": {"8 eV": 0.111, "10 eV": 0.418, "12 eV": 1.85, "15 eV": 5.91, "20 eV": 11.2, "30 eV": 16.7, "50 eV": 19.7, "70 eV": 19.4, "100 eV": 17.8, "200 eV": 13.1, "500 eV": 7.23, "1000 eV": 4.28}, "its_peak": {"eV": 56, "Å²": 19.8}, "BEB_rate_coefficient_for_Maxwellian_electrons_m³_per_s": {"kT = 2 eV": {"value": 1.1e-15, "with_the_methods'_highest_and_lowest_ionisation_energies": [1.1e-15, 1.3e-15]}, "kT = 3 eV": {"value": 7.5e-15, "with_the_methods'_highest_and_lowest_ionisation_energies": [7.5e-15, 8e-15]}, "kT = 5 eV": {"value": 4.1e-14, "with_the_methods'_highest_and_lowest_ionisation_energies": [4.1e-14, 4.3e-14]}, "kT = 10 eV": {"value": 1.8e-13, "with_the_methods'_highest_and_lowest_ionisation_energies": [1.8e-13, 1.8e-13]}}, "on_G₀W₀'s_levels": {"G₀W₀_levels_[binding_eV,kinetic_eV,electrons,make-up]": [[7.1, 33.9, 1, "60% Ta 5d, 39% I 5p"], [8.3, 32.7, 1, "78% Ta 5d"], [9.8, 13.8, 2, "99% I 5p"], [10.2, 13.2, 2, "92% I 5p"], [10.5, 12.9, 2, "96% I 5p"], [10.6, 19.1, 1, "61% I 5p, 38% Ta 5d"], [10.7, 13.7, 5, "93% I 5p"], [11.3, 18.2, 4, "74% I 5p, 22% Ta 5d"], [12.5, 15.7, 2, "73% I 5p"], [20.9, 11.4, 4, "93% I 5s"], [21.4, 10.9, 2, "86% I 5s"], [45.0, 46.9, 2, "100% Ta 5p", "DFT's"], [46.5, 46.3, 4, "99% Ta 5p", "DFT's"], [80.4, 36.5, 2, "99% Ta 5s", "DFT's"]], "BEB_cross_section_Å²": {"8 eV": 0.122, "10 eV": 0.631, "12 eV": 2.96, "15 eV": 7.58, "20 eV": 13.2, "30 eV": 19.3, "50 eV": 22.2, "70 eV": 21.7, "100 eV": 19.8, "200 eV": 14.4, "500 eV": 7.9, "1000 eV": 4.66}, "its_peak": {"eV": 54, "Å²": 22.2}, "BEB_rate_coefficient_for_Maxwellian_electrons_m³_per_s": {"kT = 2 eV": 1.5e-15, "kT = 3 eV": 9.8e-15, "kT = 5 eV": 5.1e-14, "kT = 10 eV": 2.1e-13}, "agreement": "Its first level, at 7.14 eV, is 1% below ωB97M-V's vertical ionisation energy without its spin–orbit shift. Its peak is 12% above that on Hartree–Fock's levels, and its rate at kT = 3 eV is 30% above theirs."}, "in_ωB97M-V": {"dipole_moment_D": 1.03, "mean_polarisability_Å³": 24.9}, "atoms_in_ωB97X-D3(BJ)_Å": "Ta 0.000 0.000 0.000; I 1.233 -1.526 -1.687; I -0.059 2.601 -0.150; I -1.330 -0.883 2.059", "notes_on_the_results": {"doubts": ["The singlet of TaI3 lies too close to its triplet to be sure of its spin."]}, "run_times": ["ωB97X-D3(BJ) relaxations of a neutral species, with its vibrations, and its single points in four functionals and with spin–orbit coupling, and its ions at that structure, its Hartree–Fock orbitals and its dipole in small fields, in PySCF (4 atoms): 2,292 s on 8 vCPUs (AMD EPYC).", "ωB97X-D3(BJ) single points of a neutral and its cation, with the neutral's Hartree–Fock orbitals and G0W0 levels, in PySCF (4 atoms): 190 s on 8 vCPUs (Intel Xeon)."]}